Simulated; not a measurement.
{"what": "Decomposition of SiCl3OCH(CH2N(CH3)2)(CH3) in the gas", "formula": "SiC5H12NOCl3", "about": "The first step by which one uncharged molecule falls into two, in the gas, which competes with atomic layer deposition. Routes of several steps, chains of radicals, reactions between molecules and those on surfaces weren't searched, and any of them can be far faster. The molecule is a precursor, a co-reactant or a possible by-product of a cycle that deposits a conductor, and may never have been made. Formulas show which atoms are joined, and no multiple bonds.", "method": {"program": "The DFT code, in Gaussian basis sets, with all electrons and scalar relativity (X2C), but for the values that are marked as in plane waves.", "search": "The learned potential OrbMol-v2 searched each species' shapes, conformers and spins. It also ranked the breaking of every bond outside a ring, and the usual eliminations, in which an atom or group moves through a ring of up to six to another that then leaves. It sought the saddles of up to six with low products. DFT followed the loss of each ligand from a metal, and what the potential found likeliest of the rest. Retro-ene steps, those that break two bonds of a ring, and most within one alkyl group weren't searched.", "structures": "The lowest few forms of each low spin, and the saddles, were relaxed in PBE0-D3(BJ), which also gave the harmonic vibrations. That used x2c-TZVPPall on C and H, and the energies' basis on other atoms.", "energies": "Single points on those structures, each with a search for lower electronic states, in x2c-TZVPPall (quadruple zeta from K on) with added diffuse functions, and with no counterpoise correction. Open shells are unrestricted, and so is a singlet where that lowers it. Each species has the spin that is lowest in ωB97M-V, which is the main method, and a saddle has the molecule's. ωB97M(2) is a double hybrid, which can fail badly for a partly filled d shell.", "CCSD(T)": "On restricted Hartree–Fock orbitals, in x2c-TZVPPall, plus MP2's change on going to x2c-QZVPPall with added diffuse functions. Hf to Hg instead have cc-pwCVTZ-PP and cc-pwCVQZ-PP, with core potentials. The valence is correlated, with any shells just under it. It isn't extrapolated to a complete basis.", "plane_waves": "Four functionals that are used on metals' surfaces are shown for comparison, and enter no rate. They are PAW single points on the same structures and spins, with 10 Å or more between periodic images, and cutoffs centred on 510 or 570 eV. RPBE has no dispersion, and optB88-vdW is close kin to rev-vdW-DF2, so their agreement shows little.", "thermal_terms": "An ideal gas of rigid rotors with unscaled harmonic vibrations, in one conformer. The entropy of modes under about 100 cm⁻¹ is damped by Grimme's formula. All the methods share these terms, and the spin–orbit shift.", "charges_and_bond_orders": "Intrinsic charges come from the DFT code's own form of intrinsic atomic orbitals, and bond orders are Wiberg–Mayer indices in similar orbitals.", "rates": "A channel with a saddle has transition-state theory's rate, with no tunnelling. One without is a rough ceiling, as no path was calculated: the equilibrium constant, times the rate at which its products would rejoin at every collision of hard spheres 5 Å across. That ceiling and kT/h cap every channel. A barrier to rejoining, a change of spin or the need to line up can make the real rate lower by powers of ten. Each is then slowed to 100 Pa of N2 by Lindemann and Hinshelwood's formula, with strong collisions and harmonic states. They're forward rates alone, and an error of 10 kJ/mol changes one 8-fold at 300 °C. The shared entropies' error can be tenfold too, and isn't in the spread."}, "check_against_measurements": "A check on 9 measured activation energies (of β-hydride elimination from alkyls of B, Al and Ga, and of the decay of SiH4, Si2H6 and GeH4) missed its marks, as only 5 gave a saddle in PBE0. With ωB97M-V added for such saddles, 9 of the same cases give one, and ωB97M-V is off by a mean of 10 kJ/mol (6.3%), and most on Si2H6, whose saddle lies under its products. Its changes between like molecules are 83% off, and too few are clear for a verdict. On 36 measured main-group bond enthalpies (nearly all to H, halogens or alkyls, and none of them to Ga or In), ωB97M-V is off by a mean of 10 kJ/mol (3.1%), and passes the marks that were set beforehand. Those had too few cases like this molecule's fastest channel to check it. Against 5 measured rates of silanes' and aluminium alkyls' eliminations at high pressure, the rates were off by a mean factor of 18.1 in ωB97M-V, 19.8 in PBE0-D3(BJ) and 86.0 in r²SCAN-D4. As free-energy barriers, in ωB97M-V, 8 differences between them of over 0.2 eV (0.68 on average) were 29% off, and 100% had the right sign. So ωB97M-V missed our pass mark (tenfold, with differences under 50% off and 85% right in sign). No transition metal's rate was checked, nor the slowing at low pressure.", "searched": {"starts_of_the_molecule": 44, "channels_ranked_by_the_learned_potential": 17, "saddles_sought": 4, "saddles_that_it_found": 3}, "doubts": ["Some of these results are doubtful; see the notes after them."], "channels": [{"reaction": "SiCl3OCH(CH2N(CH3)2)(CH3) → CH3CHCHN(CH3)CH3 + SiCl3OH", "how": "H moves from C to O through a ring of 4 atoms, and the bond between that O and C breaks", "products_less_the_molecule": {"enthalpy_at_298_K_kJ_per_mol": {"ωB97M-V": 53.8, "PBE0-D3(BJ)": 51.3, "r²SCAN-D4": 44.2, "ωB97M(2)": 54.7, "CCSD(T)": 51.2}, "agreement": "They agree on its sign, and span 11 kJ/mol, or 20% of ωB97M-V's.", "the_same_in_plane_waves": {"rev-vdW-DF2": 40.6, "r²SCAN+rVV10": 48.1, "optB88-vdW": 44.6, "RPBE": -17.9}, "PBE0-D3(BJ)_entropy_at_298_K_and_1_bar_J_per_mol_K": 210}, "saddle": {"notes": "It's the lowest of 24 tries with the learned potential, refined in PBE0-D3(BJ). Only the potential's own saddle, which lies close by, was followed downhill to both sides.", "over_the_molecule": {"enthalpy_at_298_K_kJ_per_mol": {"ωB97M-V": 230.8, "PBE0-D3(BJ)": 223.7, "r²SCAN-D4": 209.4, "ωB97M(2)": 232.6, "CCSD(T)": 238.2}, "agreement": "They agree on its sign, and span 29 kJ/mol, or 12% of ωB97M-V's.", "the_same_in_plane_waves": {"rev-vdW-DF2": 196.2, "r²SCAN+rVV10": 211.2, "optB88-vdW": 197.4, "RPBE": 172.3}, "PBE0-D3(BJ)_entropy_at_298_K_and_1_bar_J_per_mol_K": 26}, "in_PBE0-D3(BJ)": {"imaginary_wavenumber_cm⁻¹": 1142, "breaking": [{"bond": "C–H", "length_Å": 1.221, "PBE0_order": 0.53}, {"bond": "C–O", "length_Å": 2.21, "PBE0_order": 0.21}], "forming": [{"bond": "O–H", "length_Å": 1.532, "PBE0_order": 0.17}], "atoms_Å": "C 0.000 0.000 0.000; H -0.080 0.898 -0.606; H 0.997 -0.018 0.461; H -0.738 0.012 0.800; C -0.094 -1.215 -0.814; H 0.385 -1.232 -1.788; C -0.672 -2.410 -0.359; H -0.923 -2.462 0.709; H -1.609 -1.856 -0.912; N -0.380 -3.616 -1.051; C -1.515 -4.514 -1.093; H -1.262 -5.385 -1.698; H -1.816 -4.867 -0.093; H -2.364 -4.013 -1.559; C 0.813 -4.262 -0.545; H 0.704 -4.603 0.498; H 1.660 -3.576 -0.596; H 1.044 -5.130 -1.164; O -1.985 -0.688 -1.830; Si -2.234 -0.602 -3.380; Cl -3.151 -2.281 -4.129; Cl -0.447 -0.419 -4.401; Cl -3.381 0.994 -3.954"}}, "forward_rate_at_300_°C": {"log10_per_s_in_100_Pa_of_N2": {"ωB97M-V": -6.8, "PBE0-D3(BJ)": -6.1, "r²SCAN-D4": -4.8, "ωB97M(2)": -6.9, "CCSD(T)": -7.4}, "in_ωB97M-V": {"at_high_pressure": {"log10_per_s": -6.8, "Arrhenius_energy_kJ_per_mol": 234, "log10_of_the_prefactor_per_s": 14.5}, "log10_of_the_share_of_10_Pa_of_this_reactant_that_this_step_alone_would_split_at_equilibrium": 0.0}}}, {"reaction": "SiCl3OCH(CH2N(CH3)2)(CH3) → CH3N(CH3)CH2CHCH2 + SiCl3OH", "how": "H moves from C to O through a ring of 4 atoms, and the bond between that O and C breaks", "products_less_the_molecule": {"enthalpy_at_298_K_kJ_per_mol": {"ωB97M-V": 79.8, "PBE0-D3(BJ)": 85.0, "r²SCAN-D4": 78.9, "ωB97M(2)": 79.6, "CCSD(T)": 73.5}, "agreement": "They agree on its sign, and span 11 kJ/mol, or 14% of ωB97M-V's.", "the_same_in_plane_waves": {"rev-vdW-DF2": 73.6, "r²SCAN+rVV10": 82.4, "optB88-vdW": 76.4, "RPBE": 18.3}, "PBE0-D3(BJ)_entropy_at_298_K_and_1_bar_J_per_mol_K": 206}, "saddle": {"notes": "It's the lowest of 32 tries with the learned potential, refined in PBE0-D3(BJ). Only the potential's own saddle, which lies close by, was followed downhill to both sides.", "over_the_molecule": {"enthalpy_at_298_K_kJ_per_mol": {"ωB97M-V": 229.9, "PBE0-D3(BJ)": 223.5, "r²SCAN-D4": 206.9, "ωB97M(2)": 232.9, "CCSD(T)": 238.1}, "agreement": "They agree on its sign, and span 31 kJ/mol, or 14% of ωB97M-V's.", "the_same_in_plane_waves": {"rev-vdW-DF2": 194.1, "r²SCAN+rVV10": 208.0, "optB88-vdW": 194.3, "RPBE": 187.6}, "PBE0-D3(BJ)_entropy_at_298_K_and_1_bar_J_per_mol_K": 6}, "in_PBE0-D3(BJ)": {"imaginary_wavenumber_cm⁻¹": 1265, "breaking": [{"bond": "C–H", "length_Å": 1.248, "PBE0_order": 0.51}, {"bond": "C–O", "length_Å": 2.184, "PBE0_order": 0.22}], "forming": [{"bond": "O–H", "length_Å": 1.463, "PBE0_order": 0.22}], "atoms_Å": "C 0.000 0.000 0.000; H 0.764 0.768 -0.012; H -0.760 0.073 0.770; H -0.567 0.029 -1.111; C 0.318 -1.266 -0.499; H 1.198 -1.368 -1.121; C -0.390 -2.490 -0.102; H 0.225 -2.817 0.775; H -1.374 -2.237 0.298; N -0.525 -3.520 -1.084; C -1.256 -4.651 -0.563; H -1.465 -5.346 -1.376; H -0.710 -5.193 0.227; H -2.211 -4.313 -0.159; C 0.704 -3.903 -1.734; H 1.477 -4.248 -1.025; H 1.101 -3.076 -2.323; H 0.494 -4.714 -2.430; O -0.762 -0.759 -2.329; Si -2.018 -1.354 -3.077; Cl -3.506 -1.981 -1.789; Cl -1.589 -2.933 -4.312; Cl -2.909 0.065 -4.262"}}, "forward_rate_at_300_°C": {"log10_per_s_in_100_Pa_of_N2": {"ωB97M-V": -7.6, "PBE0-D3(BJ)": -7.1, "r²SCAN-D4": -5.5, "ωB97M(2)": -7.9, "CCSD(T)": -8.4}, "in_ωB97M-V": {"at_high_pressure": {"log10_per_s": -7.6, "Arrhenius_energy_kJ_per_mol": 234, "log10_of_the_prefactor_per_s": 13.7}, "log10_of_the_share_of_10_Pa_of_this_reactant_that_this_step_alone_would_split_at_equilibrium": 0.0}}}, {"reaction": "SiCl3OCH(CH2N(CH3)2)(CH3) → CH3N(CH2)CH3 + SiCl3OCHCH3", "how": "a covalent bond breaks", "products_less_the_molecule": {"enthalpy_at_298_K_kJ_per_mol": {"ωB97M-V": 342.5, "PBE0-D3(BJ)": 322.8, "r²SCAN-D4": 303.2, "ωB97M(2)": 348.9, "CCSD(T)": 346.4}, "agreement": "They agree on its sign, and span 46 kJ/mol, or 13% of ωB97M-V's.", "the_same_in_plane_waves": {"rev-vdW-DF2": 315.5, "r²SCAN+rVV10": 305.7, "optB88-vdW": 314.5, "RPBE": 249.5}, "PBE0-D3(BJ)_entropy_at_298_K_and_1_bar_J_per_mol_K": 232}, "ceiling_on_the_forward_rate_at_300_°C": {"log10_per_s_in_100_Pa_of_N2": {"ωB97M-V": -9.2, "PBE0-D3(BJ)": -7.4, "r²SCAN-D4": -5.7, "ωB97M(2)": -9.8, "CCSD(T)": -9.6}, "in_ωB97M-V": {"at_high_pressure": {"log10_per_s": -9.2, "Arrhenius_energy_kJ_per_mol": 343, "log10_of_the_prefactor_per_s": 22.0}, "log10_of_the_share_of_10_Pa_of_this_reactant_that_this_step_alone_would_split_at_equilibrium": -7.5}}}, {"reaction": "SiCl3OCH(CH2N(CH3)2)(CH3) → SiCl3OCH(CH2NCH3)(CH3) + CH3", "how": "a covalent bond breaks", "products_less_the_molecule": {"enthalpy_at_298_K_kJ_per_mol": {"ωB97M-V": 322.6, "PBE0-D3(BJ)": 301.7, "r²SCAN-D4": 274.9, "ωB97M(2)": 328.0, "CCSD(T)": 322.6}, "agreement": "They agree on its sign, and span 53 kJ/mol, or 16% of ωB97M-V's.", "the_same_in_plane_waves": {"rev-vdW-DF2": 301.0, "r²SCAN+rVV10": 276.3, "optB88-vdW": 296.8, "RPBE": 264.0}, "PBE0-D3(BJ)_entropy_at_298_K_and_1_bar_J_per_mol_K": 169}, "ceiling_on_the_forward_rate_at_300_°C": {"log10_per_s_in_100_Pa_of_N2": {"ωB97M-V": -10.4, "PBE0-D3(BJ)": -8.5, "r²SCAN-D4": -6.1, "ωB97M(2)": -10.9, "CCSD(T)": -10.4}, "in_ωB97M-V": {"at_high_pressure": {"log10_per_s": -10.4, "Arrhenius_energy_kJ_per_mol": 324, "log10_of_the_prefactor_per_s": 19.1}, "log10_of_the_share_of_10_Pa_of_this_reactant_that_this_step_alone_would_split_at_equilibrium": -8.2}}}, {"reaction": "SiCl3OCH(CH2N(CH3)2)(CH3) → CH3N(CH3)CH2C(CH3)O + SiHCl3", "how": "H moves from C to Si through a ring of 4 atoms, and the bond between that Si and O breaks", "products_less_the_molecule": {"enthalpy_at_298_K_kJ_per_mol": {"ωB97M-V": 178.8, "PBE0-D3(BJ)": 176.1, "r²SCAN-D4": 174.8, "ωB97M(2)": 177.1, "CCSD(T)": 179.2}, "agreement": "They agree on its sign, and span 4 kJ/mol, or 2% of ωB97M-V's.", "the_same_in_plane_waves": {"rev-vdW-DF2": 159.4, "r²SCAN+rVV10": 179.1, "optB88-vdW": 163.0, "RPBE": 100.0}, "PBE0-D3(BJ)_entropy_at_298_K_and_1_bar_J_per_mol_K": 196}, "saddle": {"notes": "It's the lowest of 32 tries with the learned potential, refined in PBE0-D3(BJ). Only the potential's own saddle, which lies close by, was followed downhill to both sides.", "over_the_molecule": {"enthalpy_at_298_K_kJ_per_mol": {"ωB97M-V": 248.7, "PBE0-D3(BJ)": 239.0, "r²SCAN-D4": 234.9, "ωB97M(2)": 250.8, "CCSD(T)": 256.5}, "agreement": "They agree on its sign, and span 22 kJ/mol, or 9% of ωB97M-V's.", "the_same_in_plane_waves": {"rev-vdW-DF2": 221.8, "r²SCAN+rVV10": 234.6, "optB88-vdW": 227.4, "RPBE": 237.5}, "PBE0-D3(BJ)_entropy_at_298_K_and_1_bar_J_per_mol_K": -20}, "in_PBE0-D3(BJ)": {"imaginary_wavenumber_cm⁻¹": 391, "breaking": [{"bond": "C–H", "length_Å": 1.807, "PBE0_order": 0.17}, {"bond": "Si–O", "length_Å": 1.992, "PBE0_order": 0.32}], "forming": [{"bond": "Si–H", "length_Å": 1.566, "PBE0_order": 0.57}], "atoms_Å": "C 0.000 0.000 0.000; H -0.189 0.785 -0.732; H 1.054 -0.033 0.269; H -0.595 0.234 0.888; C -0.490 -1.283 -0.552; H 0.320 -1.517 -2.150; C 0.200 -2.580 -0.221; H 1.280 -2.483 -0.310; H -0.037 -2.837 0.820; N -0.326 -3.582 -1.143; C -1.425 -4.338 -0.523; H -1.822 -5.043 -1.247; H -1.051 -4.879 0.352; H -2.220 -3.657 -0.232; C 0.729 -4.512 -1.559; H 1.113 -5.056 -0.690; H 1.532 -3.962 -2.042; H 0.317 -5.216 -2.278; O -1.651 -1.371 -1.028; Si -0.978 -2.187 -2.716; Cl -2.800 -3.203 -3.007; Cl 0.098 -3.155 -4.269; Cl -1.461 -0.374 -3.675"}}, "forward_rate_at_300_°C": {"log10_per_s_in_100_Pa_of_N2": {"ωB97M-V": -10.4, "PBE0-D3(BJ)": -9.5, "r²SCAN-D4": -9.2, "ωB97M(2)": -10.6, "CCSD(T)": -11.1}, "in_ωB97M-V": {"at_high_pressure": {"log10_per_s": -10.4, "Arrhenius_energy_kJ_per_mol": 256, "log10_of_the_prefactor_per_s": 12.9}, "log10_of_the_share_of_10_Pa_of_this_reactant_that_this_step_alone_would_split_at_equilibrium": -1.0}}}, {"reaction": "SiCl3OCH(CH2N(CH3)2)(CH3) → SiCl3OC(CH2)(CH3) + HN(CH3)2", "how": "an elimination", "products_less_the_molecule": {"enthalpy_at_298_K_kJ_per_mol": {"ωB97M-V": 82.3, "PBE0-D3(BJ)": 85.5, "r²SCAN-D4": 77.7, "ωB97M(2)": 84.5, "CCSD(T)": 80.5}, "agreement": "They agree on its sign, and span 8 kJ/mol, or 10% of ωB97M-V's.", "the_same_in_plane_waves": {"rev-vdW-DF2": 75.6, "r²SCAN+rVV10": 81.4, "optB88-vdW": 75.8, "RPBE": 18.6}, "PBE0-D3(BJ)_entropy_at_298_K_and_1_bar_J_per_mol_K": 201}, "saddle": "In 48 tries the learned potential found no saddle that joins these, which doesn't show that there is none. It has no rate."}], "these_channels_together": {"conditions": "10 Pa of the vapour in 100 Pa of N2. In ωB97M-V at 300 °C the fastest is SiCl3OCH(CH2N(CH3)2)(CH3) → CH3CHCHN(CH3)CH3 + SiCl3OH, which has the rate of its saddle. It's for single molecules, with no oligomer counted.", "fastest_of_them_at_300_°C": "the same in every method", "log10_of_the_forward_rate_per_s": {"100 °C": {"ωB97M-V": -18.1, "PBE0-D3(BJ)": -17.1, "r²SCAN-D4": -15.1, "ωB97M(2)": -18.4, "CCSD(T)": -19.1}, "200 °C": {"ωB97M-V": -11.2, "PBE0-D3(BJ)": -10.4, "r²SCAN-D4": -8.8, "ωB97M(2)": -11.4, "CCSD(T)": -12.0}, "300 °C": {"ωB97M-V": -6.7, "PBE0-D3(BJ)": -6.1, "r²SCAN-D4": -4.7, "ωB97M(2)": -6.9, "CCSD(T)": -7.4}, "400 °C": {"ωB97M-V": -3.5, "PBE0-D3(BJ)": -2.7, "r²SCAN-D4": -1.3, "ωB97M(2)": -3.7, "CCSD(T)": -4.1}}, "spread_across_methods_in_powers_of_ten": {"100 °C": 4.1, "200 °C": 3.2, "300 °C": 2.7, "400 °C": 2.7}, "°C_at_which_the_forward_rate_reaches_0.01_per_s": {"ωB97M-V": 455, "PBE0-D3(BJ)": 420, "r²SCAN-D4": 380, "ωB97M(2)": 465, "CCSD(T)": 470}, "°C_at_which_SiCl3OCH(CH2N(CH3)2)(CH3) → CH3CHCHN(CH3)CH3 + SiCl3OH_alone_would_split_1%_of_10_Pa_of_its_reactant_at_equilibrium": {"ωB97M-V": "under 25", "PBE0-D3(BJ)": "under 25", "r²SCAN-D4": "under 25", "ωB97M(2)": "under 25", "CCSD(T)": "under 25"}}, "species": [{"species": "SiCl3OCH(CH2N(CH3)2)(CH3)", "spin_in_ωB97M-V": "singlet", "in_PBE0-D3(BJ)": {"bond_lengths_Å": {"C–H": [1.09, 1.1], "C–C": [1.51], "C–O": [1.42], "C–N": [1.45], "Si–O": [1.6], "Si–Cl": [2.03, 2.04]}, "dipole_moment_D": 3.77, "highest_filled_level_eV": -6.72, "orbital_gap_eV": 6.34, "zero_point_energy_kJ_per_mol": 470.0, "entropy_at_298_K_J_per_mol_K": 498, "atoms_Å": "C 0.000 0.000 0.000; H 0.284 0.947 -0.457; H 0.713 -0.232 0.793; H -0.990 0.116 0.444; C -0.012 -1.101 -1.032; H 0.987 -1.204 -1.469; C -0.455 -2.428 -0.451; H 0.144 -2.653 0.447; H -1.493 -2.314 -0.128; N -0.388 -3.486 -1.433; C -1.330 -4.549 -1.166; H -1.303 -5.274 -1.982; H -1.111 -5.083 -0.226; H -2.340 -4.145 -1.109; C 0.950 -4.014 -1.583; H 1.297 -4.528 -0.671; H 1.656 -3.216 -1.815; H 0.974 -4.723 -2.411; O -0.907 -0.713 -2.068; Si -1.150 -1.310 -3.538; Cl -2.683 -2.638 -3.686; Cl 0.538 -2.074 -4.382; Cl -1.712 0.291 -4.668"}}, {"species": "CH3N(CH2)CH3", "spin_in_ωB97M-V": "doublet", "in_PBE0-D3(BJ)": {"bond_lengths_Å": {"C–H": [1.08, 1.09, 1.1], "C–N": [1.37, 1.44]}, "atoms_Å": "C 0.000 0.000 0.000; H 0.278 0.872 -0.575; H 0.413 -0.136 0.989; N -0.320 -1.135 -0.704; C -0.964 -0.959 -1.979; H -2.025 -0.686 -1.873; H -0.462 -0.167 -2.537; H -0.900 -1.882 -2.557; C -0.788 -2.267 0.051; H -0.162 -2.404 0.933; H -0.727 -3.170 -0.558; H -1.830 -2.141 0.384"}}, {"species": "SiCl3OCHCH3", "spin_in_ωB97M-V": "doublet", "in_PBE0-D3(BJ)": {"bond_lengths_Å": {"C–H": [1.08, 1.09, 1.1], "C–C": [1.47], "C–O": [1.37], "Si–O": [1.62], "Si–Cl": [2.02, 2.03]}, "atoms_Å": "C 0.000 0.000 0.000; H -0.159 -0.343 -1.032; H -0.946 0.393 0.372; H 0.725 0.817 -0.041; C 0.474 -1.086 0.873; H -0.199 -1.756 1.396; O 1.710 -1.592 0.563; Si 2.573 -2.624 1.464; Cl 4.188 -3.135 0.370; Cl 3.154 -1.761 3.202; Cl 1.471 -4.272 1.901"}}, {"species": "CH3", "spin_in_ωB97M-V": "doublet", "in_PBE0-D3(BJ)": {"bond_lengths_Å": {"C–H": [1.08]}, "atoms_Å": "C 0.000 0.000 0.000; H 0.208 0.568 0.894; H -0.318 -1.029 0.076; H 0.110 0.460 -0.970"}}, {"species": "SiCl3OCH(CH2NCH3)(CH3)", "spin_in_ωB97M-V": "doublet", "in_PBE0-D3(BJ)": {"bond_lengths_Å": {"C–H": [1.09, 1.1], "C–N": [1.42], "C–C": [1.51, 1.53], "C–O": [1.41], "Si–O": [1.65], "Si–Cl": [2.09, 2.1]}, "further_contact_that_closes_a_ring_Å": {"Si–N": 2.0}, "atoms_Å": "C 0.000 0.000 0.000; H 1.054 -0.008 -0.296; H -0.110 -0.677 0.854; H -0.292 1.005 0.292; N -0.815 -0.456 -1.076; C -0.552 -1.727 -1.652; H 0.263 -1.602 -2.384; H -0.221 -2.459 -0.910; C -1.837 -2.119 -2.379; H -2.520 -2.573 -1.651; C -1.601 -3.073 -3.521; H -2.545 -3.323 -4.003; H -1.140 -3.997 -3.163; H -0.945 -2.617 -4.265; O -2.419 -0.931 -2.857; Si -2.245 0.515 -2.074; Cl -3.152 0.788 -0.213; Cl -0.684 1.830 -2.558; Cl -3.705 1.487 -3.220"}}, {"species": "CH3N(CH3)CH2CHCH2", "spin_in_ωB97M-V": "singlet", "in_PBE0-D3(BJ)": {"bond_lengths_Å": {"C–H": [1.08, 1.09, 1.1, 1.11], "C–C": [1.32, 1.49], "C–N": [1.44, 1.45]}, "atoms_Å": "C 0.000 0.000 0.000; H 0.914 -0.580 0.083; H -0.732 -0.118 0.790; C -0.204 0.820 -1.020; H -1.131 1.382 -1.090; C 0.775 1.063 -2.121; H 1.125 2.099 -2.055; H 1.661 0.416 -1.980; N 0.184 0.893 -3.434; C 1.057 1.392 -4.469; H 1.279 2.446 -4.294; H 2.015 0.843 -4.521; H 0.567 1.304 -5.440; C -0.183 -0.482 -3.684; H -0.689 -0.558 -4.647; H -0.863 -0.835 -2.909; H 0.693 -1.155 -3.701"}}, {"species": "SiCl3OH", "spin_in_ωB97M-V": "singlet", "in_PBE0-D3(BJ)": {"bond_lengths_Å": {"O–H": [0.96], "Si–O": [1.62], "Si–Cl": [2.02, 2.03]}, "atoms_Å": "O 0.000 0.000 0.000; H 0.951 0.058 -0.100; Si -0.927 0.239 -1.302; Cl -0.520 -1.119 -2.757; Cl -0.641 2.092 -2.082; Cl -2.839 0.039 -0.691"}}, {"species": "CH3CHCHN(CH3)CH3", "spin_in_ωB97M-V": "singlet", "in_PBE0-D3(BJ)": {"bond_lengths_Å": {"C–H": [1.08, 1.09, 1.1], "C–C": [1.34, 1.49], "C–N": [1.38, 1.44]}, "atoms_Å": "C 0.000 0.000 0.000; H 0.729 -0.783 0.218; H 0.479 0.964 0.195; H -0.814 -0.097 0.726; C -0.492 -0.098 -1.405; H -1.197 0.658 -1.734; C -0.122 -1.073 -2.239; H 0.606 -1.809 -1.905; N -0.585 -1.314 -3.518; C -1.485 -0.349 -4.085; H -1.844 -0.713 -5.048; H -2.345 -0.211 -3.428; H -1.012 0.634 -4.238; C 0.368 -1.870 -4.445; H 1.080 -1.122 -4.828; H 0.939 -2.659 -3.953; H -0.156 -2.310 -5.296"}}, {"species": "CH3N(CH3)CH2C(CH3)O", "spin_in_ωB97M-V": "singlet", "in_PBE0-D3(BJ)": {"bond_lengths_Å": {"C–H": [1.09, 1.1], "C–C": [1.5, 1.52], "C–O": [1.21], "C–N": [1.44, 1.45]}, "atoms_Å": "C 0.000 0.000 0.000; H 0.168 -0.754 0.771; H -0.017 0.995 0.439; H -0.969 -0.239 -0.445; C 1.076 -0.076 -1.044; O 1.817 0.845 -1.279; C 1.160 -1.358 -1.855; H 2.129 -1.361 -2.379; H 0.379 -1.277 -2.620; N 0.920 -2.551 -1.080; C 0.623 -3.688 -1.920; H 0.402 -4.557 -1.297; H 1.458 -3.955 -2.590; H -0.254 -3.479 -2.534; C 2.031 -2.830 -0.197; H 1.795 -3.689 0.434; H 2.225 -1.975 0.453; H 2.961 -3.050 -0.748"}}, {"species": "SiHCl3", "spin_in_ωB97M-V": "singlet", "in_PBE0-D3(BJ)": {"bond_lengths_Å": {"Si–Cl": [2.03], "Si–H": [1.47]}, "atoms_Å": "Cl 0.000 0.000 0.000; Si 0.128 -0.634 -1.925; H -1.222 -0.809 -2.472; Cl 1.119 -2.404 -1.990; Cl 1.131 0.745 -3.026"}}, {"species": "SiCl3OC(CH2)(CH3)", "spin_in_ωB97M-V": "singlet", "in_PBE0-D3(BJ)": {"bond_lengths_Å": {"C–H": [1.08, 1.09], "C–C": [1.32, 1.48], "C–O": [1.39], "Si–O": [1.61], "Si–Cl": [2.02, 2.03]}, "atoms_Å": "C 0.000 0.000 0.000; H -0.355 -0.016 1.021; H 0.831 0.644 -0.250; C -0.563 -0.740 -0.943; C -0.181 -0.788 -2.376; H -1.035 -0.512 -3.000; H 0.645 -0.110 -2.581; H 0.112 -1.802 -2.658; O -1.651 -1.550 -0.663; Si -1.638 -2.933 0.172; Cl -1.395 -2.626 2.163; Cl -0.137 -4.138 -0.472; Cl -3.427 -3.810 -0.154"}}, {"species": "HN(CH3)2", "spin_in_ωB97M-V": "singlet", "in_PBE0-D3(BJ)": {"bond_lengths_Å": {"C–H": [1.09, 1.1], "C–N": [1.45], "N–H": [1.01]}, "atoms_Å": "C 0.000 0.000 0.000; H -0.868 -0.658 0.091; H -0.229 0.743 -0.765; H 0.844 -0.614 -0.354; N 0.241 0.653 1.266; H 0.952 1.363 1.157; C 0.626 -0.271 2.308; H 1.496 -0.897 2.051; H -0.209 -0.944 2.522; H 0.853 0.274 3.225"}}], "relaxed_again_in_plane_waves": {"method": "From the same search, relaxed in rev-vdW-DF2 with the spin held, and with vibrations by finite differences. Its entropy is harmonic, at 1 bar, with softer modes raised to 50 cm⁻¹.", "species": [{"species": "SiCl3OCH(CH2N(CH3)2)(CH3)", "in_rev-vdW-DF2": {"spin": "singlet", "entropy_at_298_K_J_per_mol_K": 509, "wavenumbers_cm⁻¹_(imaginary_as_negative)": "34 70 81 97 118 145 165 174 186 213 224 241 263 293 300 368 389 408 451 484 510 557 581 726 832 889 907 1007 1033 1038 1065 1081 1092 1119 1142 1191 1259 1269 1299 1326 1358 1366 1394 1412 1431 1432 1436 1444 1447 1451 1457 2822 2830 2840 2924 2954 2972 2979 2986 3024 3027 3030 3037"}}]}, "notes_on_the_results": {"doubts": ["The total lacks SiCl3OCH(CH2N(CH3)2)(CH3) → SiCl3OC(CH2)(CH3) + HN(CH3)2, which has no rate but may be faster."]}, "run_times": ["search over shapes, conformers and spins, with the learned potential OrbMol-v2, 12 runs (4 to 23 atoms): 13 to 221 s each on 4 vCPUs (AMD EPYC, Intel Xeon).", "rev-vdW-DF2 relaxations and vibrations in plane waves, in the DFT code (23 atoms): 1,929 s on 8 vCPUs (AMD EPYC).", "single points in four functionals in plane waves, in the DFT code, in which at least one calculation stopped for want of memory, 3 runs (23 atoms): 47 to 110 s each on 8 vCPUs (AMD EPYC).", "single points in four functionals in plane waves, in the DFT code, 3 runs (23 atoms): 68 to 148 s each on 16 vCPUs (AMD EPYC).", "PBE0-D3(BJ) relaxations and vibrations, in the DFT code, 6 runs (13 to 23 atoms): 38 to 515 s each on 8 vCPUs (AMD EPYC).", "single points in four functionals, with PBE0's charges and bond orders, in the DFT code, 9 runs (13 to 23 atoms): 35 to 209 s each on 8 vCPUs (AMD EPYC).", "survey of the ways to fall apart, with the learned potential OrbMol-v2 (23 atoms): 166 s on 4 vCPUs (AMD EPYC).", "CCSD(T) in a triple-zeta basis, and MP2 in a quadruple-zeta one, in the DFT code (23 atoms): 32 s on one H200.", "single points in four functionals in plane waves, in the DFT code, 13 runs (4 to 23 atoms): 61 to 289 s each on 8 vCPUs (AMD EPYC).", "PBE0-D3(BJ) relaxations and vibrations, in the DFT code, 6 runs (4 to 12 atoms): 8 to 431 s each on 4 vCPUs (AMD EPYC).", "single points in four functionals, with PBE0's charges and bond orders, in the DFT code, 6 runs (4 to 12 atoms): 8 to 121 s each on 4 vCPUs (AMD EPYC).", "CCSD(T) in a triple-zeta basis, and MP2 in a quadruple-zeta one, in the DFT code, 4 runs (5 to 12 atoms): 8 to 90 s each on 8 vCPUs (AMD EPYC).", "CCSD(T) in a triple-zeta basis, and MP2 in a quadruple-zeta one, in the DFT code, 5 runs (11 to 18 atoms): 51 to 460 s each on 16 vCPUs (AMD EPYC).", "CCSD(T) in a triple-zeta basis, and MP2 in a quadruple-zeta one, in the DFT code (4 atoms): 4 s on 4 vCPUs (AMD EPYC).", "CCSD(T) in a triple-zeta basis, and MP2 in a quadruple-zeta one, in the DFT code, 4 runs (19 to 23 atoms): 29 to 66 s each on one H100.", "search for a saddle point, with the learned potential OrbMol-v2, 4 runs (23 atoms): 701 to 1,063 s each on 4 vCPUs (AMD EPYC).", "PBE0-D3(BJ) saddle search and vibrations, in the DFT code, 3 runs (23 atoms): 243 to 299 s each on 8 vCPUs (AMD EPYC)."]}